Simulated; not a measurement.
{"title": "Selective deposition: a molecule's loss from a full layer of SiMe₂(NMe₂)₂ [bis(dimethylamino)dimethylsilane] on bare Ru(0001), by heat", "notation": "A star marks what is bound to the surface. Where an atom or a bond is called the face's, it may be the layer's.", "scope": "Only a few sorts of loss were searched, and “the by-product” is whatever leaves the layer. The molecule's going back as it came isn't among them. What a scission leaves on the metal wasn't followed further.", "series": [{"series": "Selective deposition: a molecule's loss from a layer of SiMe₂(NMe₂)₂ [bis(dimethylamino)dimethylsilane] on each surface, by heat", "what_changes": "the surface"}, {"series": "Selective deposition: a molecule's loss from a layer of each inhibitor on bare Ru(0001), by heat", "what_changes": "the inhibitor"}], "method": {"slab": "The slab was cut from the bulk crystal, with 4 atomic layers. The lowest 2 are held at the bulk's places. Its pattern was then repeated in a wider cell. It carries a layer of SiC₆H₁₇N₂ from SiMe₂(NMe₂)₂, held by C–Ru and N–Ru bonds (SiMe₂(NMe₂)₂ → SiC₆H₁₇N₂* + ½ H₂), with 3 in the cell, or 1.9 per nm². Learned potentials proposed that packing, and it's full by our own criterion. For each sort of loss up to three molecules were tried, from the half that the potential finds better held (or the nearest pairs, for a disulfide), and the easiest is given. A weaker one may go sooner, and the last ones later. For this record DFT relaxed all but the 50 held atoms of the slab's 178 (Ru₁₀₀Si₃C₁₈H₅₁N₆), in a periodic cell of 13.49 by 13.49 Å at 120° (1.57 nm²) that is 27.5 Å high.", "dft": "Plane-wave PAW DFT, with a cutoff of 510 eV (around which the plane waves fade out), a 2×2 mesh of k-points shifted from Γ by 0.5 and 0.5 of a step, Gaussian smearing of 0.2 eV and a dipole correction. Structures were converged on r²SCAN+rVV10's own forces, to 0.03 eV/Å unless a doubt says otherwise, by our optimiser, in which a learned potential only chooses the next point. Each energy is then a single point with a search for lower electronic states, magnetic ones included. The values in optB88-vdW, rev-vdW-DF2 and RPBE are such single points on r²SCAN+rVV10's structures, and not those methods' own minima or saddles. RPBE has no dispersion term, so can put a state that dispersion binds, as it does a large adsorbed molecule, far too high.", "search_for_reactions": "The sorts of reaction were chosen by rule, from the molecule's groups and the face's sites. Each was searched with the potential PET-MAD (PET-MAD-S 1.6, learned from r²SCAN without spin), with D3(BJ) added, from many conformers at a few sites of each kind, by climbing from half-made bonds and by driving them. DFT followed the likeliest paths of the likeliest sorts, going by their tops and by how firmly their products are held. A product is its own path's unless its outcome says otherwise, and a lower one may lie at another site. A saddle has a negative curvature in DFT, and was followed down on both sides. No barrier was searched for between the layer and a path's own start. A lower path, or another reaction altogether, may exist.", "warnings": "The optimiser's points go through the program's interface for dynamics, which can warn of a trajectory's energy whenever the search jumps to an unrelated structure. A real change of electronic state at a given structure shows against its single point, and is then listed as a doubt.", "states": "All of these are r²SCAN+rVV10's, unless a key names another method. An atom's number is its place in the cell, and a bonded neighbour is any atom within about 1.3 times the sum of the covalent radii, which at a saddle can be a mere contact. Energies count from the surface before the step, with any arriving gas far away. An imaginary wavenumber is from DFT's curvature along a direction that the optimiser's model gave, so its size is a lower limit. The dipole is the whole cell's, and is positive where its positive end is on top. Lists of vibrations hold the other atoms still, and so can give a smaller imaginary one. Positions are those of the molecule and the atoms that hold it, with the vacuum along +z."}, "known_errors": ["This method's transition states missed our check against measurements: r²SCAN+rVV10 put 18 of 19, mostly of small molecules on silicon and metals, lower against the gas than experiments do, and was off by 0.38 eV on average (76% of their mean size, or 3.7 decades in a rate at 250 °C), and rev-vdW-DF2 by 0.30 eV (59%). A second check judged r²SCAN+rVV10's mean errors by pass marks that we fixed beforehand. Its measurements are mostly of small molecules, and its desorptions mostly of weakly bound ones, near 200 K. The 55 free-energy barriers to desorption from metals were 22% off, mostly too high, which passes, but is no better than guessing one value for all (rev-vdW-DF2 was 30% off, mostly too low, and misses). Without Au and Ag r²SCAN+rVV10's error is 32%, which would miss. The 31 on bare oxides and graphite were 18% off, which passes (rev-vdW-DF2 was 29% off, and misses). The 20 prefactors of desorption were 1.5 decades off, mostly too high, which only just passes, but is no better than guessing one value for all. The 16 free-energy barriers to a first reaction on metals were 26% off, mostly too low, which misses (rev-vdW-DF2 was 26% off, mostly too low, and misses). The 14 free-energy barriers to a layer's decomposition on metals were 51% off, mostly too high, which misses, and is no better than guessing one value for all (rev-vdW-DF2 was 50% off, and misses). The worst was four times too high, in a perfect layer that left its fragments no free site, and 3 more layers gave no value. The 10 chances that a precursor reacts at a collision were 4.2 decades off, too high in 8, which misses, and is no better than guessing one value for all (rev-vdW-DF2 was 4.0 decades off, too high in 8, and misses). About half of those references are our estimates from the dose that saturates a face, whereas the calculation is for its best site. The 12 chances that H₂ or CH₄ reacts at a collision with a metal were 1.6 decades off, too high in 12, which passes (rev-vdW-DF2 was 1.0 decades off, too high in 10, and passes). The 43 full layers' densities were 27% off, which misses. On metals the outcome was right for 42 of 43 molecules that react on heating, and 18 of 27 that leave whole, which misses. Another 5 of its slowest cases hadn't ended. No rate was checked for a precursor of Mo, Ru or Hf, on a native oxide, or for any precursor on a layer.", "Outside the rates, energies are electronic ones, extrapolated to no smearing, with no zero-point, thermal or entropy terms and no spin–orbit coupling. They hold for this slab and coverage, and the slab's size wasn't varied for this case.", "The layer is one small, perfect patch, and its neighbours' rearranging adds noise to every energy. A molecule beside a gap, a step or an earlier loss may go much sooner. One that has made further bonds to the face or to its neighbours, which this layer leaves out, may go much later.", "These are calculated steps on ideal slabs, and no forecast of whether or where a film grows, even where the methods agree. A rule that we built on such steps called 22 of 50 published cases of selective deposition rightly (44%), where always saying “no selectivity” gets 25."], "doubts": ["Only the scission of one of each molecule's Si–C bonds was searched. Its other bonds may part far sooner.", "Some of these results are doubtful; see the notes after them."], "reactions": [{"sort": "Si–C scission", "equation": "C₆H₁₇N₂Si* → CH₂* + C₅H₁₅N₂Si*", "reacting_bonds": {"where_the_path's_search_began": "with the Si brought to a Ru atom bonded to one C and nine Ru, for the second molecule that was tried", "bonds_to_break": ["Si127–C132"], "pairs_that_the_search_drew_together": ["Si127–Ru81"], "bonds_free_to_break_or_stay": ["N136–Ru76", "N145–Ru85"]}, "outcome": "One saddle was found on the path. DFT relaxed another start to a lower form of the product than the path's end, and that gives the reaction energy. This path wasn't joined to it.", "values": [{"quantity": "energy of the highest saddle, from the surface before it", "eV": {"r²SCAN+rVV10": 0.22, "optB88-vdW": 0.38, "rev-vdW-DF2": 0.22, "RPBE": 0.33}, "agreement": "The slab's 3 methods with dispersion agree on the sign, and span 0.16 eV, or 73% of r²SCAN+rVV10's value. RPBE, without dispersion, has the same sign as r²SCAN+rVV10."}, {"quantity": "reaction energy with all the products on the surface, from the surface before it", "eV": {"r²SCAN+rVV10": -0.59, "optB88-vdW": -0.32, "rev-vdW-DF2": -0.53, "RPBE": -0.4}, "agreement": "The slab's 3 methods with dispersion agree on the sign, and span 0.27 eV, or 46% of r²SCAN+rVV10's value. RPBE, without dispersion, has the same sign as r²SCAN+rVV10."}], "states": [{"state": "the path's start", "is": "a minimum", "energy_eV": 0.05, "lengths_Å": {"Si127–C132": 1.84, "Si127–Ru81": 3.14, "N136–Ru76": 2.31, "N145–Ru85": 2.38}}, {"state": "the saddle", "is": "a saddle", "energy_eV": 0.22, "lengths_Å": {"Si127–C132": 1.95, "Si127–Ru81": 2.67, "N136–Ru76": 2.26, "N145–Ru85": 2.3}, "imaginary_wavenumber_per_cm": 112, "bonded_neighbours_Å": {"Ru76": "N136 2.26, 9 Ru at 2.60 to 2.78", "Ru81": "C132 2.10, 9 Ru at 2.60 to 2.76, Si127 2.67", "Ru85": "N145 2.30, 9 Ru at 2.64 to 2.78", "Si127": "N136 1.81, N145 1.85, C128 1.90, C132 1.95, Ru81 2.67", "C132": "H133 1.09, H134 1.14, Si127 1.95, Ru81 2.10, Ru77 2.29, Ru82 2.52", "N136": "C135 1.47, C137 1.48, Si127 1.81, Ru76 2.26", "N145": "C146 1.48, C144 1.48, Si127 1.85, Ru85 2.30"}, "bader_charges_e": {"Ru76": 0.08, "Ru81": 0.01, "Ru85": 0.09, "Si127": 2.83, "C132": -1.02, "N136": -1.43, "N145": -1.38}, "work_function_eV": 2.96, "dipole_e_Å": 1.91, "other_bonds_since_the_reactants": "Ru77–C132, Ru77–H134 and Ru82–C132 formed"}, {"state": "the path's end", "is": "a minimum", "energy_eV": -0.36, "lengths_Å": {"Si127–C132": 2.71, "Si127–Ru81": 2.35, "N136–Ru76": 2.24, "N145–Ru85": 2.29}, "bonded_neighbours_Å": {"Ru76": "N136 2.24, 9 Ru at 2.60 to 2.82", "Ru81": "C132 2.08, Si127 2.35, 9 Ru at 2.64 to 2.79", "Ru85": "N145 2.29, 9 Ru at 2.62 to 2.82", "Si127": "N145 1.82, N136 1.84, C128 1.91, Ru81 2.35", "C132": "H133 1.09, H134 1.21, Ru82 2.02, Ru81 2.08, Ru77 2.20", "N136": "C135 1.46, C137 1.47, Si127 1.84, Ru76 2.24", "N145": "C144 1.47, C146 1.47, Si127 1.82, Ru85 2.29"}, "bader_charges_e": {"Ru76": 0.11, "Ru81": -0.15, "Ru85": 0.07, "Si127": 2.31, "C132": -0.51, "N136": -1.4, "N145": -1.4}, "work_function_eV": 3.02, "dipole_e_Å": 1.85, "other_bonds_since_the_reactants": "Ru77–C132, Ru77–H134 and Ru82–C132 formed"}, {"state": "the products together on the surface", "bonded_neighbours_Å": {"Ru76": "N136 2.22, 9 Ru at 2.60 to 2.81", "Ru81": "C132 2.03, Si127 2.33, 9 Ru at 2.68 to 2.79", "Ru85": "N145 2.29, 9 Ru at 2.62 to 2.81", "Si127": "N145 1.82, N136 1.84, C128 1.91, Ru81 2.33", "C132": "H134 1.09, H133 1.24, Ru81 2.03, Ru82 2.05, Ru86 2.12", "N136": "C135 1.46, C137 1.47, Si127 1.84, Ru76 2.22", "N145": "C144 1.47, C146 1.47, Si127 1.82, Ru85 2.29"}, "bader_charges_e": {"Ru76": 0.09, "Ru81": -0.17, "Ru85": 0.09, "Si127": 2.31, "C132": -0.52, "N136": -1.4, "N145": -1.39}, "work_function_eV": 3.02, "dipole_e_Å": 1.86}], "vibrations_at_its_top": {"method": "r²SCAN+rVV10, harmonic, with imaginary wavenumbers written as negative", "moving_atoms": "C2H5RuSi", "zero_point_energy_less_the_reactants_eV": -0.07, "wavenumbers_per_cm": [3088, 3079, 3059, 3004, 2570, 1455, 1448, 1336, 1257, 850, 789, 748, 732, 639, 601, 542, 521, 455, 340, 303, 246, 241, 197, 170, 162, 140, -81]}, "positions_Å": {"the saddle": "Ru76 12.16 0.71 12.37; Ru77 9.40 0.79 12.29; Ru81 10.76 3.08 12.34; Ru82 8.14 3.10 12.29; Ru85 13.48 3.16 12.41; Si127 11.59 2.29 14.75; C128 11.09 2.52 16.57; C132 9.78 2.25 14.00; H133 9.11 2.82 14.65; H134 9.55 1.16 14.22; C135 13.55 0.27 15.12; N136 12.20 0.59 14.63; C137 11.32 -0.41 15.26; C144 14.15 3.29 15.59; N145 13.02 3.44 14.65; C146 12.52 4.81 14.91", "the products together on the surface": "Ru76 12.15 0.71 12.37; Ru81 10.82 3.07 12.48; Ru82 8.08 3.10 12.35; Ru85 13.54 3.15 12.42; Ru86 9.44 5.46 12.31; Si127 11.79 2.40 14.49; C128 10.95 2.69 16.18; C132 9.41 3.87 13.71; H133 9.57 5.07 14.00; H134 9.25 3.56 14.74; C135 13.29 -0.05 15.18; N136 12.12 0.59 14.59; C137 10.95 -0.12 15.13; C144 14.37 2.82 15.62; N145 13.35 3.32 14.70; C146 13.05 4.70 15.12"}}], "rates": {"about": "Rates are by transition-state theory, from each named method's energies on r²SCAN+rVV10's structures, with a value for each temperature. The spread is the range of the methods' logarithms. rev-vdW-DF2 and optB88-vdW are close kin, so their agreement shows little. Gases are ideal, with their translation, rigid rotation, symmetry number and spin. Calculated vibrations are r²SCAN+rVV10's harmonic ones, of the whole molecule and of the surface's light atoms that it engages. A small imaginary one counts as real, and any under 50 cm⁻¹ is raised to that. Estimated vibrations come from a rule of ours, which turns a gas's rigid motions into soft vibrations and is fitted to calculated ones, so their prefactors are only typical ones. On 919 calculated states, most of them outside that fit, it misses the free energy's thermal part by 12% on average (about 13-fold in a rate at 280 °C), and by far more with bulky ligands, so it's shifted to match a like calculated state where there is one. “At once” marks a constant over kT/h, about 10¹³ s⁻¹, where this theory fails and no spread is given. A reaction's rate is how fast an unreacted site is converted for good, if that were its only reaction. A product can fall back until its by-product leaves, or until a further step uses it up, which is assumed to take a second. Only the time that a site spends unreacted is counted, so a rate can exceed that step's. Tunnelling, other conformers and a weakly bound molecule's free gliding are left out, so the spread isn't the whole error. These are single steps on an ideal face, and not rates of growth.", "celsius": [150, 250, 350, 450], "reactions": [{"equation": "C₆H₁₇N₂Si* → CH₂* + C₅H₁₅N₂Si*", "note": "By r²SCAN+rVV10 at 150 °C its product mostly falls back, so its rate rests on the assumed further step, and would be higher if that is quicker, as when its parts move apart on the metal or one of them desorbs.", "vibrations": "calculated and estimated", "over_its_transition_state": {"log10_prefactor_per_second_at_250_C": 12.8, "arrhenius_activation_energy_eV_at_250_C": {"r²SCAN+rVV10": 0.17, "rev-vdW-DF2": 0.17, "optB88-vdW": 0.33}, "log10_rate_constant_per_second": {"r²SCAN+rVV10": [10.8, 11.1, 11.4, 11.6], "rev-vdW-DF2": [10.8, 11.2, 11.4, 11.6], "optB88-vdW": [8.9, 9.6, 10.1, 10.5], "spread": [1.9, 1.6, 1.3, 1.1]}}, "log10_reverse_rate_constant_per_second": {"r²SCAN+rVV10": [1.9, 4.1, 5.6, 6.7], "rev-vdW-DF2": [2.7, 4.7, 6.1, 7.2], "optB88-vdW": [3.2, 5.2, 6.5, 7.5], "spread": [1.3, 1.1, 0.9, 0.8]}, "log10_rate_of_first_reaching_its_product_per_site_per_second": {"r²SCAN+rVV10": [10.8, 11.1, 11.4, 11.6], "rev-vdW-DF2": [10.8, 11.2, 11.4, 11.6], "optB88-vdW": [8.9, 9.6, 10.1, 10.5], "spread": [1.9, 1.6, 1.3, 1.1]}, "log10_rate_per_site_per_second": {"r²SCAN+rVV10": [8.9, 7.0, 5.8, 4.9], "rev-vdW-DF2": [8.1, 6.4, 5.3, 4.5], "optB88-vdW": [5.6, 4.4, 3.6, 3.0], "spread": [3.3, 2.6, 2.2, 1.9]}}]}, "notes_on_the_results": {"doubts": ["In C₆H₁₇N₂Si* → CH₂* + C₅H₁₅N₂Si* nothing was followed to the gas. Its products were reached by no joined path, and may still lie far above their lowest places. So the molecule may decompose nearly as fast as it crosses that top."]}, "run_times": ["r²SCAN+rVV10 relaxation, with the learned potential PET-MAD choosing the steps, 3 runs (178 atoms): 175 to 487 s each on 16 vCPUs (AMD EPYC, Intel Xeon).", "r²SCAN+rVV10 single point, with a search for lower electronic states, 6 runs (178 atoms): 1,518 to 3,141 s each on 16 vCPUs (AMD EPYC, Intel Xeon).", "search for the step's paths with the learned potential PET-MAD and D3(BJ) (178 atoms): 2,887 s on 32 vCPUs (AMD EPYC).", "r²SCAN+rVV10 search for saddles and their ends in the DFT code, with the learned potential PET-MAD choosing the steps (178 atoms): 4,391 s on 16 vCPUs (AMD EPYC).", "rev-vdW-DF2 single point, with a search for lower electronic states, 2 runs (178 atoms): 2,010 to 2,181 s each on 16 vCPUs (Intel Xeon).", "optB88-vdW single point, with a search for lower electronic states, 2 runs (178 atoms): 696 to 697 s each on 16 vCPUs (AMD EPYC).", "RPBE single point, with a search for lower electronic states, 2 runs (178 atoms): 625 to 1,186 s each on 16 vCPUs (AMD EPYC, Intel Xeon).", "rev-vdW-DF2 single points on 2 structures in the DFT code, with a search for lower electronic states (178 atoms): 1,698 s on 16 vCPUs (AMD EPYC).", "optB88-vdW single points on 2 structures in the DFT code, with a search for lower electronic states (178 atoms): 5,921 s on 16 vCPUs (Intel Xeon).", "RPBE single points on 2 structures in the DFT code, with a search for lower electronic states (178 atoms): 2,408 s on 16 vCPUs (Intel Xeon).", "r²SCAN+rVV10 force constants by finite differences in the DFT code, 6 runs (178 atoms): 1,304 to 12,810 s each on 16 vCPUs (Intel Xeon)."]}